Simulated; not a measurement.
{"molecule": "MoH2Cl", "what": "How chlorodihydridomolybdenum ionises, takes up an electron and breaks into ions, in the gas", "formula": "H2ClMo", "about": "Each species is calculated as one molecule in vacuum, in its lowest form found. Molecules are chosen to fill series, and some have never been made.", "series": ["The ions of MH2Cl, in the gas", "The ions of MoClX2, in the gas", "The ions of MoH2X, in the gas", "The ions of MoHₙCl, in the gas", "The ions of MoH₃₋ₙClₙ, in the gas", "The ions of MoH2Clₙ, in the gas", "Ions by the loss of H from MH2Cl, in the gas", "Ions by the loss of X from MoClX2, in the gas", "Ions by the loss of H from MoH2X, in the gas", "Ions by the loss of H from MoH₃₋ₙClₙ, in the gas", "Ions by the loss of H from MoH2Clₙ, in the gas", "Ions by the loss of Cl from MH2Cl, in the gas", "Ions by the loss of Cl from MoClX2, in the gas", "Ions by the loss of X from MoH2X, in the gas", "Ions by the loss of Cl from MoHₙCl, in the gas", "Ions by the loss of Cl from MoH₃₋ₙClₙ, in the gas", "Ions by the loss of Cl from MoH2Clₙ, in the gas"], "method": {"program": "PySCF 2.15.1, with density fitting. Our own code converges most of its orbitals, by direct minimisation, moves the atoms, and does some of its sums in a faster order.", "structures": "Relaxed in ωB97X-D3(BJ) and def2-TZVP (def2-SVP on C and H past 12 atoms), with core potentials beyond Kr, and with diffuse s and p functions for an anion. Differences of its forces gave the harmonic vibrations. Hirshfeld's charges and spins rest on spherical, spin-restricted Hartree–Fock atoms in their ground configurations, with fractional fillings.", "search": "A neutral's shapes, conformers and spins were searched with the learned potential OrbMol-v2, and then with DFT. Each ion was relaxed in its likely spins, first in def2-SVP, from the neutral's structure, from forms that the potential proposed and, with up to 8 atoms, from stretched and bent ones. It's the lowest form that any start reached, even if its bonds changed. Other isomers weren't searched for, and may lie lower.", "energies": "Differences of single points on those structures, with all electrons and scalar relativity (X2C), in x2c-TZVPPall with diffuse s, p and d functions (on H, x2c-TZVPall with a diffuse s). Each electronic state is the lowest found in ωB97X-D3(BJ), and the other methods start from it. Open shells are unrestricted, and so is a singlet where that was found to lower it. The main method is ωB97M-V, whose VV10 term is added after convergence, and B2GP-PLYP is a double hybrid. Each species has the spin that is lowest in ωB97M-V, unless all three other functionals put another lower. PBE0, and r²SCAN more so, tend to spread a hole or an extra electron too widely, which makes such ions too stable. An anion counts only if it holds its electron, in ωB97M-V and at its own structure, since the energy of one that doesn't depends on the basis.", "CCSD(T)": "On BHandHLYP's determinant of the same state, in x2c-QZVPPall with diffuse s to f functions (on H, x2c-TZVPPall with diffuse s and p). The empty orbitals are cut to the natural ones with fillings over about 10⁻⁴, and MP2 adds the rest. The valence is correlated, with the outer core of groups 1 to 12 and the filled d shell of groups 13 and 14. It isn't extrapolated to a complete basis.", "shared_terms": "Every method's value includes the same spin–orbit shift, from two-component X2C with Boettger's screening, in a split-valence basis, with 30% exact and 70% non-collinear Slater exchange, whose spin part is scaled where a transition metal's spin would otherwise change. In tests that scaling itself lowered a state by up to 0.14 eV (2% of an ionisation energy), and which states had it isn't recorded. The shift can also miss much of a degenerate level's lowering, which matters most in small radicals of heavy metals. Adiabatic values and thresholds are for 0 K, with the same unscaled zero-point energies. Vertical ones have none. An affinity is positive where the anion lies below the neutral."}, "checks_against_measurements": ["On 24 measured vertical ionisation energies of transition metals' compounds (d⁰ and d¹⁰ halides and oxides, metallocenes and two carbonyls), ωB97M-V is off by a mean of 0.22 eV (2.3%), which passes the limit of 5% that was set beforehand, as do its trends. It had no case like this one, so this counts as unchecked.", "On 23 measured adiabatic ionisation energies of transition metals' compounds (small oxides, carbonyls, Cp compounds and three monofluorides), ωB97M-V is off by a mean of 0.22 eV (2.9%), which passes the limit of 5% that was set beforehand, as do its trends. It had no case like this one, so this counts as unchecked.", "On 36 measured adiabatic electron affinities of transition metals' compounds (mostly oxides and carbonyls, with only two halides), ωB97M-V is off by a mean of 0.20 eV (9.8%), which passes the limit of 12% that was set beforehand, as do its trends. It had no case like this one, so this counts as unchecked.", "On 14 measured vertical detachment energies (two thirds of them of metal halides' closed-shell anions), ωB97M-V is off by a mean of 0.13 eV (2.7%), but that is too few to judge. It gave no value for 1 more. Its mean signed error is -2.0%, and its largest is 0.22 eV. Its differences between related molecules are 17% off, and 5 of the 5 that are clearly not zero have the right sign. The other methods' mean errors are PBE0-D3(BJ) 11.1% on 14, r²SCAN-D4 15.0% on 14, B2GP-PLYP-D3(BJ) 5.4% on 14, CCSD(T) 1.2% on 14.", "On 16 measured thresholds of dissociative ionisation (of halomethanes, three hydrides and three carbonyls), ωB97M-V is off by a mean of 0.25 eV (2.1%), which passes the limit of 3% that was set beforehand, as do its trends. It had no case like this one, so this counts as unchecked.", "Vertical affinities and the other thresholds have no check of their own."], "check_of_the_search": "120 of these molecules, of up to 25 atoms, were drawn at random and calculated again from other starts, with twice the search. Of 63 main-group ones, 59 kept their ionisation energies and adiabatic affinity within 0.05 eV (about 0.5% of an ionisation energy), and in 1 a value changed by over 0.2 eV or only one search found the ion. Of 57 with a transition metal, 54 kept their ionisation energies and adiabatic affinity within 0.05 eV (about 0.5% of an ionisation energy), and in none a value changed by over 0.2 eV or only one search found the ion.", "check_in_a_second_code": "Psi4 1.11 repeated ωB97M-V's single points for 56 small molecules drawn at random, from its own first guess and with no search for the electronic state. Of 99 adiabatic ionisation energies and affinities, 88 agree within 0.02 eV (about 0.2% of an ionisation energy, or 1% of an affinity), and 9 differ by over 0.1 eV. In 8 of those Psi4's total energies are the higher, as they would be if it stopped in a higher state. The median difference is 0.3 meV. ", "ionisation": {"vertical_ionisation_energy": {"eV": {"ωB97M-V": 8.97, "PBE0-D3(BJ)": 8.97, "r²SCAN-D4": 8.91, "B2GP-PLYP-D3(BJ)": 8.91, "CCSD(T)": 8.92}, "agreement": "They agree on its sign, and span 0.06 eV (1% of ωB97M-V's).", "of_which_eV": {"spin–orbit": -0.01}}, "adiabatic_ionisation_energy": {"the_ion_is": "rearranged", "eV": {"ωB97M-V": 8.04, "PBE0-D3(BJ)": 8.05, "r²SCAN-D4": 8.21, "B2GP-PLYP-D3(BJ)": 7.99, "CCSD(T)": 8.05}, "agreement": "They agree on its sign, and span 0.22 eV (3% of ωB97M-V's).", "of_which_eV": {"zero-point": 0.06, "spin–orbit": 0.0}}, "the_ion's_relaxation_from_the_neutral's_structure_in_ωB97M-V_eV": -1.01, "the_orbital_that_is_emptied_in_ωB97M-V": {"percent_on": {"Mo 4d": 73, "Cl 3p": 16, "Mo 5s": 8}, "rms_radius_Å": 1.4, "without_that_electron_it_is_a": "triplet"}, "notes": ["MoH2Cl⁺ has 1 new H–H contact at a bonding distance (0.78 Å).", "A spectrum is unlikely to show the adiabatic value, since that form is so unlike the neutral, and a barrier may lie between them.", "In the search's def2-SVP, the lowest form with the neutral's bonds is a triplet 0.7 eV higher, which may not be a minimum."]}, "attachment": {"vertical_electron_affinity": {"eV": {"ωB97M-V": 1.19, "PBE0-D3(BJ)": 1.19, "r²SCAN-D4": 1.19, "B2GP-PLYP-D3(BJ)": 1.15, "CCSD(T)": 1.26}, "agreement": "They agree on its sign, and span 0.11 eV (9% of ωB97M-V's).", "of_which_eV": {"spin–orbit": 0.0}}, "adiabatic_electron_affinity": {"eV": {"ωB97M-V": 1.96, "PBE0-D3(BJ)": 1.93, "r²SCAN-D4": 1.88, "B2GP-PLYP-D3(BJ)": 1.9, "CCSD(T)": 2.03}, "agreement": "They agree on its sign, and span 0.15 eV (8% of ωB97M-V's).", "of_which_eV": {"zero-point": 0.06, "spin–orbit": 0.0}}, "anion's_vertical_detachment_energy": {"eV": {"ωB97M-V": 2.59, "PBE0-D3(BJ)": 2.64, "r²SCAN-D4": 2.65, "B2GP-PLYP-D3(BJ)": 2.6, "CCSD(T)": 2.67}, "agreement": "They agree on its sign, and span 0.08 eV (3% of ωB97M-V's).", "of_which_eV": {"spin–orbit": 0.0}}, "the_ion's_relaxation_from_the_neutral's_structure_in_ωB97M-V_eV": -0.71, "the_extra_electron's_orbital_in_the_relaxed_anion_in_ωB97M-V": {"percent_on": {"Mo 4d": 78, "Cl 3p": 9, "Mo 5s": 8}, "rms_radius_Å": 1.5, "without_that_electron_it_is_a": "quartet"}}, "breaking": {"a_threshold_is": "The least energy that an electron has to bring, for two parts at rest in their lowest forms. An ion can appear later than that, since no barrier or rate of breaking is calculated, and attachment happens only at the molecule's resonances, which aren't calculated either. A negative threshold means that the step gives out energy. To break a bond into neutrals or an ion pair, an electron usually has to excite the molecule first, which can take several eV more than the energy given. Only the breaks that are listed were calculated, and another, such as one within a ligand or the loss of H2 or HX, may need less.", "breaks": [{"parts": [{"species": "MoHCl", "name": "chlorohydridomolybdenum", "spins": {"MoHCl": "quintet", "MoHCl⁺": "sextet", "MoHCl⁻": "sextet"}, "in_ωB97M-V_eV": {"adiabatic ionisation energy, to MoHCl⁺ (rearranged)": 8.05, "adiabatic electron affinity": 1.75}, "notes": ["MoHCl⁺ has 1 stretched or broken Mo–H bond (3.12 Å) and 1 new Cl–H contact at a bonding distance (1.29 Å).", "In the search's def2-SVP, the lowest form with the neutral's bonds is a quartet 0.4 eV higher, which may not be a minimum."]}, {"species": "H", "name": "hydrogen atom", "spins": {"H": "doublet", "H⁺": "singlet", "H⁻": "singlet"}, "in_ωB97M-V_eV": {"adiabatic ionisation energy": 13.45, "adiabatic electron affinity": 0.76}}], "thresholds": [{"bond dissociation energy at 0 K": "MoH2Cl → MoHCl + H", "eV": {"ωB97M-V": 2.46, "PBE0-D3(BJ)": 2.36, "r²SCAN-D4": 2.48, "B2GP-PLYP-D3(BJ)": 2.4, "CCSD(T)": 2.45}, "agreement": "They agree on its sign, and span 0.12 eV (5% of ωB97M-V's).", "of_which_eV": {"zero-point": -0.18, "spin–orbit": 0.0}}, {"dissociative ionisation": "e⁻ + MoH2Cl → MoHCl⁺ (rearranged) + H + 2 e⁻", "eV": {"ωB97M-V": 10.51, "PBE0-D3(BJ)": 10.47, "r²SCAN-D4": 10.81, "B2GP-PLYP-D3(BJ)": 10.48, "CCSD(T)": 10.54}, "agreement": "They agree on its sign, and span 0.34 eV (3% of ωB97M-V's).", "of_which_eV": {"zero-point": -0.12, "spin–orbit": 0.01}, "dissociation_energy_of_MoH2Cl⁺_into_these_in_ωB97M-V_eV": 2.47}, {"dissociative ionisation": "e⁻ + MoH2Cl → MoHCl + H⁺ + 2 e⁻", "eV": {"ωB97M-V": 15.91, "PBE0-D3(BJ)": 16.0, "r²SCAN-D4": 16.08, "B2GP-PLYP-D3(BJ)": 15.98, "CCSD(T)": 16.05}, "agreement": "They agree on its sign, and span 0.17 eV (1% of ωB97M-V's).", "of_which_eV": {"zero-point": -0.18, "spin–orbit": 0.0}, "dissociation_energy_of_MoH2Cl⁺_into_these_in_ωB97M-V_eV": 7.87}, {"dissociative attachment": "e⁻ + MoH2Cl → MoHCl⁻ + H", "eV": {"ωB97M-V": 0.71, "PBE0-D3(BJ)": 0.59, "r²SCAN-D4": 0.73, "B2GP-PLYP-D3(BJ)": 0.66, "CCSD(T)": 0.58}, "agreement": "They agree on its sign, and span 0.15 eV (21% of ωB97M-V's).", "of_which_eV": {"zero-point": -0.21, "spin–orbit": 0.0}, "dissociation_energy_of_MoH2Cl⁻_into_these_in_ωB97M-V_eV": 2.67}, {"dissociative attachment": "e⁻ + MoH2Cl → MoHCl + H⁻", "eV": {"ωB97M-V": 1.7, "PBE0-D3(BJ)": 1.78, "r²SCAN-D4": 1.8, "B2GP-PLYP-D3(BJ)": 1.89, "CCSD(T)": 1.73}, "agreement": "They agree on its sign, and span 0.19 eV (11% of ωB97M-V's).", "of_which_eV": {"zero-point": -0.18, "spin–orbit": 0.0}, "dissociation_energy_of_MoH2Cl⁻_into_these_in_ωB97M-V_eV": 3.66}, {"ion pair": "e⁻ + MoH2Cl → MoHCl⁺ (rearranged) + H⁻ + e⁻", "eV": {"ωB97M-V": 9.75, "PBE0-D3(BJ)": 9.88, "r²SCAN-D4": 10.13, "B2GP-PLYP-D3(BJ)": 9.98, "CCSD(T)": 9.82}, "agreement": "They agree on its sign, and span 0.38 eV (4% of ωB97M-V's).", "of_which_eV": {"zero-point": -0.12, "spin–orbit": 0.01}}]}, {"parts": [{"species": "MoH2", "name": "molybdenum dihydride", "spins": {"MoH2": "quintet", "MoH2⁺": "sextet", "MoH2⁻": "sextet"}, "in_ωB97M-V_eV": {"adiabatic ionisation energy, to MoH2⁺ (rearranged)": 7.0, "adiabatic electron affinity": 1.02}, "notes": ["MoH2⁺ has 1 new H–H contact at a bonding distance (0.77 Å).", "In the search's def2-SVP, the lowest form with the neutral's bonds is a quartet 0.9 eV higher, which may not be a minimum."]}, {"species": "Cl", "name": "chlorine atom", "spins": {"Cl": "doublet", "Cl⁺": "triplet", "Cl⁻": "singlet"}, "in_ωB97M-V_eV": {"adiabatic ionisation energy": 12.99, "adiabatic electron affinity": 3.59}}], "thresholds": [{"bond dissociation energy at 0 K": "MoH2Cl → MoH2 + Cl", "eV": {"ωB97M-V": 3.98, "PBE0-D3(BJ)": 3.91, "r²SCAN-D4": 4.01, "B2GP-PLYP-D3(BJ)": 3.97, "CCSD(T)": 3.91}, "agreement": "They agree on its sign, and span 0.10 eV (3% of ωB97M-V's).", "of_which_eV": {"zero-point": -0.08, "spin–orbit": -0.04}}, {"dissociative ionisation": "e⁻ + MoH2Cl → MoH2⁺ (rearranged) + Cl + 2 e⁻", "eV": {"ωB97M-V": 10.97, "PBE0-D3(BJ)": 11.03, "r²SCAN-D4": 11.34, "B2GP-PLYP-D3(BJ)": 10.94, "CCSD(T)": 10.93}, "agreement": "They agree on its sign, and span 0.41 eV (4% of ωB97M-V's).", "of_which_eV": {"zero-point": 0.02, "spin–orbit": -0.03}, "dissociation_energy_of_MoH2Cl⁺_into_these_in_ωB97M-V_eV": 2.94}, {"dissociative ionisation": "e⁻ + MoH2Cl → MoH2 + Cl⁺ + 2 e⁻", "eV": {"ωB97M-V": 16.96, "PBE0-D3(BJ)": 16.88, "r²SCAN-D4": 17.04, "B2GP-PLYP-D3(BJ)": 16.86, "CCSD(T)": 16.81}, "agreement": "They agree on its sign, and span 0.23 eV (1% of ωB97M-V's).", "of_which_eV": {"zero-point": -0.08, "spin–orbit": -0.01}, "dissociation_energy_of_MoH2Cl⁺_into_these_in_ωB97M-V_eV": 8.93}, {"dissociative attachment": "e⁻ + MoH2Cl → MoH2⁻ + Cl", "eV": {"ωB97M-V": 2.96, "PBE0-D3(BJ)": 2.92, "r²SCAN-D4": 3.04, "B2GP-PLYP-D3(BJ)": 3.04, "CCSD(T)": 2.84}, "agreement": "They agree on its sign, and span 0.20 eV (7% of ωB97M-V's).", "of_which_eV": {"zero-point": -0.15, "spin–orbit": -0.04}, "dissociation_energy_of_MoH2Cl⁻_into_these_in_ωB97M-V_eV": 4.92}, {"dissociative attachment": "e⁻ + MoH2Cl → MoH2 + Cl⁻", "eV": {"ωB97M-V": 0.39, "PBE0-D3(BJ)": 0.39, "r²SCAN-D4": 0.44, "B2GP-PLYP-D3(BJ)": 0.47, "CCSD(T)": 0.39}, "agreement": "They agree on its sign, and span 0.08 eV (21% of ωB97M-V's).", "of_which_eV": {"zero-point": -0.08, "spin–orbit": 0.0}, "dissociation_energy_of_MoH2Cl⁻_into_these_in_ωB97M-V_eV": 2.35}, {"ion pair": "e⁻ + MoH2Cl → MoH2⁺ (rearranged) + Cl⁻ + e⁻", "eV": {"ωB97M-V": 7.39, "PBE0-D3(BJ)": 7.51, "r²SCAN-D4": 7.77, "B2GP-PLYP-D3(BJ)": 7.43, "CCSD(T)": 7.4}, "agreement": "They agree on its sign, and span 0.38 eV (5% of ωB97M-V's).", "of_which_eV": {"zero-point": 0.02, "spin–orbit": 0.01}}]}], "notes": ["In ωB97M-V the lowest dissociative ionisation here is e⁻ + MoH2Cl → MoHCl⁺ (rearranged) + H + 2 e⁻, at 10.51 eV. It's the lowest in the other methods too.", "Of the thresholds given, the lowest whose ion keeps its own bonds is e⁻ + MoH2Cl → MoHCl + H⁺ + 2 e⁻, at 15.91 eV.", "In ωB97M-V the lowest dissociative attachment here is e⁻ + MoH2Cl → MoH2 + Cl⁻, at 0.39 eV. It's the lowest in the other methods too."]}, "structures": [{"species": "MoH2Cl", "spin": "quartet", "⟨S²⟩_in_ωB97M-V": 3.77, "spins_relaxed": ["doublet", "quartet"], "starts_relaxed": {"by the learned potential": 22, "by DFT": 10}, "in_ωB97X-D3(BJ)": {"parts": [{"part": "Mo", "count": 1, "Hirshfeld_charge_e": 0.5, "Hirshfeld_spin": 2.85}, {"part": "H", "count": 2, "distances_Å": {"Mo–H": 1.692}, "Hirshfeld_charge_e": -0.14, "Hirshfeld_spin": 0.01}, {"part": "Cl", "count": 1, "distances_Å": {"Mo–Cl": 2.246}, "Hirshfeld_charge_e": -0.23, "Hirshfeld_spin": 0.12}], "angles_degrees": {"Cl–Mo–H": [111, 112], "H–Mo–H": [107]}, "zero_point_energy_eV": 0.346, "harmonic_wavenumbers_cm⁻¹": "323 395 414 584 1917 1948", "atoms_Å": "Mo 0.000 0.000 0.000; H 0.556 -1.520 -0.492; H -1.220 0.463 -1.077; Cl 1.662 1.510 0.058"}}, {"species": "MoH2Cl⁺", "spin": "quintet", "⟨S²⟩_in_ωB97M-V": 6.01, "spins_relaxed": ["singlet", "triplet", "quintet"], "starts_relaxed": {"by the learned potential": 60, "by DFT": 18}, "in_ωB97X-D3(BJ)": {"parts": [{"part": "Mo", "count": 1, "Hirshfeld_charge_e": 0.9, "Hirshfeld_spin": 3.69}, {"part": "H", "count": 2, "distances_Å": {"Mo–H": 2.026}, "Hirshfeld_charge_e": 0.1, "Hirshfeld_spin": 0.05}, {"part": "Cl", "count": 1, "distances_Å": {"Mo–Cl": 2.206}, "Hirshfeld_charge_e": -0.09, "Hirshfeld_spin": 0.21}], "angles_degrees": {"Cl–Mo–H": [98, 100], "H–Mo–H": [22]}, "zero_point_energy_eV": 0.411, "harmonic_wavenumbers_cm⁻¹": "138 201 462 783 1157 3889", "atoms_Å": "Mo 0.000 0.000 0.000; H -0.118 -1.064 -1.719; H -0.752 -0.613 -1.780; Cl 1.385 1.572 -0.689"}}, {"species": "MoH2Cl⁻", "spin": "quintet", "⟨S²⟩_in_ωB97M-V": 6.02, "spins_relaxed": ["singlet", "triplet", "quintet"], "starts_relaxed": {"by the learned potential": 60, "by DFT": 18}, "in_ωB97X-D3(BJ)": {"parts": [{"part": "Mo", "count": 1, "Hirshfeld_charge_e": -0.01, "Hirshfeld_spin": 3.8}, {"part": "H", "count": 2, "distances_Å": {"Mo–H": 1.766}, "Hirshfeld_charge_e": -0.25, "Hirshfeld_spin": 0.04}, {"part": "Cl", "count": 1, "distances_Å": {"Mo–Cl": 2.449}, "Hirshfeld_charge_e": -0.49, "Hirshfeld_spin": 0.11}], "angles_degrees": {"Cl–Mo–H": [136], "H–Mo–H": [88]}, "zero_point_energy_eV": 0.286, "harmonic_wavenumbers_cm⁻¹": "184 280 303 566 1606 1679", "atoms_Å": "Mo 0.000 0.000 0.000; H -0.123 -1.758 -0.111; H -1.620 0.094 -0.695; Cl 1.683 1.603 0.771"}}], "run_times": ["search over shapes, conformers and spins, with the learned potential OrbMol-v2, 3 runs (3 to 4 atoms): 11 s each on 4 vCPUs (AMD EPYC, Intel Xeon).", "ωB97X-D3(BJ) relaxations of a neutral species, with its vibrations, and its single points in four functionals and with spin–orbit coupling, and its ions at that structure, its Hartree–Fock orbitals and its dipole in small fields, in PySCF, 5 runs (1 to 4 atoms): 6 to 459 s each on 4 vCPUs (AMD EPYC, Intel Xeon).", "CCSD(T) in a quadruple-zeta basis, in PySCF, 6 runs (3 to 4 atoms): 81 to 313 s each on 8 vCPUs (AMD EPYC, Intel Xeon).", "search over the ions' shapes, conformers and spins, with the learned potential OrbMol-v2, 3 runs (3 to 4 atoms): 19 to 42 s each on 4 vCPUs (AMD EPYC, Intel Xeon).", "ωB97X-D3(BJ) relaxations of a cation, with its vibrations, and its single points in four functionals and with spin–orbit coupling, in PySCF, 5 runs (1 to 4 atoms): 4 to 513 s each on 4 vCPUs (AMD EPYC).", "ωB97X-D3(BJ) relaxations of an anion, with its vibrations, and its single points in four functionals and with spin–orbit coupling, in PySCF, 5 runs (1 to 4 atoms): 4 to 308 s each on 4 vCPUs (AMD EPYC, Intel Xeon).", "CCSD(T) in a quadruple-zeta basis, in PySCF, 9 runs (1 to 3 atoms): 4 to 85 s each on 4 vCPUs (AMD EPYC)."]}